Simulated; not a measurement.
{"formula": "CuInSn", "space_group": "F-43m", "property": "Mössbauer parameters", "of": {"nucleus": "119Sn"}, "method": {"name": "r²SCAN", "program": "dft", "known_error": "In our tests its isomer shifts missed 27 measured ones by 0.12 mm/s on average, and its splittings were typically a quarter off, and too large for tin(II)."}, "notes": ["The parameters are for atoms at rest. Velocities are for the γ ray of 23.87 keV.", "The isomer shift is against CaSnO₃ or SnO₂, from the density at the nucleus by a straight line that is fitted to the measured shifts of 27 sites. How well it ranks similar crystals hasn't been tested.", "The values leave out spin–orbit coupling.", "The remaining notes are on the crystal's structure and ground state.", "r²SCAN puts grey tin, the reference for Sn, about 0.1 eV per atom too far below white tin, the metal (against the real difference in Mehl et al., arXiv:2010.07168). So a metal's formation energy can be about 0.1 eV too high for each Sn atom, as our fit to measured intermetallics also finds, with a wide scatter. That changes its energy above the hull only where elemental Sn is a competing phase."], "structure": {"cell": {"a": 6.35}, "sites": [["Cu", "4a", 0, 0, 0], ["In", "4c", 0.25, 0.25, 0.25], ["Sn", "4d", 0.75, 0.75, 0.75]], "relaxed_in": "r²SCAN", "starting_structure": "a calculated one from the Alexandria database"}, "values": {"sites": {"Sn": {"isomer_shift_mm_per_s": 2.18, "quadrupole_splitting_mm_per_s": 0}}}, "ground_state": {"method": "r²SCAN", "program": "dft", "energy_above_hull_meV_per_atom": 26, "magnetic_order": "none"}, "notes_on_the_results": {"notes": ["By Löwdin's projections, Sn's valence shell holds 1.45 s and 2.74 p electrons. These counts move charge from anions to cations, so they compare only between sites with like neighbours, and to about 0.03 electron. In a few test crystals an s electron was worth about +3.6 mm/s of shift, and a p electron −0.4."]}, "run_times": {"this_property": ["r²SCAN single point with electric field gradients, 2 runs (3 atoms): 12 s (18×18×18 k-mesh) and 28 s (25×25×25 k-mesh) on 4 vCPUs (AMD EPYC).", "r²SCAN single point (3 atoms, 15×15×15 k-mesh): 11 s on 4 vCPUs (AMD EPYC).", "Together these used 3.4 vCPU-minutes."]}}